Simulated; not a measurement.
{"formula": "Ag3Sn", "space_group": "Pmmn", "property": "dilute substitutional solute", "of": {"solute": "Sb"}, "method": {"name": "r²SCAN supercell, relaxed in a fixed cell and corrected for its strain", "program": "dft", "known_error": "In pure non-magnetic metals, plain r²SCAN missed 22 measured heats of solution by 0.13 eV on average and up to 0.5, 32 changes of volume by 0.6 Å³ and up to 3.8, with transition metals' the worst, and 18 bindings with a vacancy by 0.07 eV and up to 0.2, and all three heats at saturation were 0.3 to 0.7 eV too high; no compound was checked."}, "notes": ["One atom of Sb took the place of one of Sn or Ag in a supercell of 48 atoms that repeats every 9.3 Å, and the atoms were relaxed in the fixed cell. Each of three unlike sites was calculated.", "No site between the atoms was calculated. Each relaxation kept its starting symmetry, so a lower form with less would have been missed. Zero-point motion and the entropy of vibrations are left out.", "An element's sites are numbered in the order in which the structure lists them.", "The values leave out spin–orbit coupling.", "The remaining notes are on the crystal's structure and ground state.", "r²SCAN puts grey tin, the reference for Sn, about 0.1 eV per atom too far below white tin, the metal (against the real difference in Mehl et al., arXiv:2010.07168). So a metal's formation energy can be about 0.1 eV too high for each Sn atom, as our fit to measured intermetallics also finds, with a wide scatter. That changes its energy above the hull only where elemental Sn is a competing phase."], "structure": {"origin_choice": 2, "cell": {"a": 4.801, "b": 6.005, "c": 5.219}, "sites": [["Ag", "2a", 0.25, 0.25, 0.1731], ["Ag", "4e", 0.25, 0.0004, 0.6623], ["Sn", "2b", 0.25, 0.75, 0.1679]], "relaxed_in": "r²SCAN", "starting_structure": "a measured one from the Crystallography Open Database"}, "values": {"replaces": "Sn", "heat_of_solution_from_its_element_eV": 0.1, "chemical_potential_of_the_replaced_atom_for_that_heat_from_its_element_eV": 0.0, "heat_of_solution_at_saturation_eV": 0.14, "change_of_volume_Å3_per_solute_atom": 2.5}, "ground_state": {"method": "r²SCAN", "program": "dft", "energy_above_hull_meV_per_atom": 19, "magnetic_order": "none"}, "notes_on_the_results": {"notes": ["Its heat of solution on Sn is 0.10 eV, counted from rhombohedral Sb (space group R-3m). That is for the growth of the host that favours the solute most, with a chemical potential, counted from the element at 0 K, of 0.00 eV for Sn, in equilibrium with elemental Ag. It would be 1.03 eV on Ag1 and 1.05 eV on Ag2, in the growth that favours each. At saturation the heat on Sn is 0.14 eV, with chemical potentials, counted from the elements at 0 K, of −0.04 eV for Sb and 0.00 eV for Sn, in equilibrium with elemental Ag and solid SnSb (structure by analogy). The higher that is, the less dissolves.", "Relaxing moves the nearest atoms: 12 Ag by 0.02 Å outwards on average. By the cell's stress and the host's bulk modulus, each atom of Sb would swell the crystal by 2.5 Å³, or 13% of a mean atom's volume. No moment was put on the solute."]}, "run_times": {"this_property": ["Choice of a supercell: 3 s on 16 vCPUs (Intel Xeon).", "r²SCAN single point, 9 runs: from 12 s (8 atoms, 1,134 k-points) to 5.1 min (48 atoms, 189 k-points) on 16 vCPUs (AMD EPYC), summing to 15 min.", "r²SCAN relaxation in a fixed cell, 6 runs (48 atoms, 18 k-points): from 40 s to 75 s (both of those: 4 steps) on 16 vCPUs (AMD EPYC), summing to 5.1 min.", "Together these used 5.5 vCPU-hours.", "Its runs, timed or not, include those on the perfect crystal, but not any shared ones behind its elements' energies and its competing phases."]}}